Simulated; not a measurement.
{"formula": "CaLa2Mg3", "space_group": "P4/mmm", "property": "dilute substitutional solute", "of": {"solute": "Nb"}, "method": {"name": "r²SCAN supercell, relaxed in a fixed cell and corrected for its strain", "program": "dft", "known_error": "In pure non-magnetic metals, plain r²SCAN missed 22 measured heats of solution by 0.13 eV on average and up to 0.5, 32 changes of volume by 0.6 Å³ and up to 3.8, with transition metals' the worst, and 18 bindings with a vacancy by 0.07 eV and up to 0.2, and all three heats at saturation were 0.3 to 0.7 eV too high; no compound was checked."}, "notes": ["One atom of Nb took the place of one of Mg or Ca or La in a supercell of 48 atoms that repeats every 11.3 Å, and the atoms were relaxed in the fixed cell. Each of four unlike sites was calculated.", "An element's sites are numbered in the order in which the structure lists them."], "caution": "Some of these results are doubtful; see the notes after them.", "values": {"replaces": "Mg", "site": ["Mg", "1d", 0.5, 0.5, 0.5], "heat_of_solution_from_its_element_eV": 1.18, "chemical_potential_of_the_replaced_atom_for_that_heat_from_its_element_eV": -0.23, "heat_of_solution_at_saturation_eV": 1.18, "change_of_volume_Å3_per_solute_atom": -7.4, "solute_moment_μB": 2.1}, "structure": {"cell": {"a": 3.988, "c": 11.915}, "sites": [["Ca", "1a", 0, 0, 0], ["La", "2g", 0, 0, 0.3376], ["Mg", "1d", 0.5, 0.5, 0.5], ["Mg", "2h", 0.5, 0.5, 0.1674]], "relaxed_in": "r²SCAN", "starting_structure": "a calculated one from the Alexandria database"}, "ground_state": {"method": "r²SCAN", "program": "dft", "energy_above_hull_meV_per_atom": 14, "magnetic_order": "none"}, "notes_on_the_results": {"notes": ["Its heat of solution on Mg1 is 1.18 eV, counted from bcc Nb (space group Im-3m). That is for the growth of the host that favours the solute most, with a chemical potential, counted from the element at 0 K, of −0.23 eV for Mg, in equilibrium with elemental Ca, solid LaMg from the Materials Project and solid CaLaMg₂ from the Materials Project. The heat would be 1.39 eV on Mg2, 1.88 eV on Ca and 2.07 eV on La, in the growth that favours each. None of the compounds of Nb that were calculated would form first in that growth, so the heat at saturation is the same. The higher the heat at saturation, the less dissolves.", "With the Nb on Mg1, relaxing moves the nearest atoms: 8 La by 0.07 Å inwards; 6 Mg by 0.03 Å outwards on average. The Nb stays on the site, and as nearest neighbours has 8 La at 3.35 Å and 6 Mg at 4.01 Å. By the cell's stress and the host's bulk modulus, each atom of Nb would shrink the crystal by 7.4 Å³, or 24% of a mean atom's volume. The Nb has a moment of 2.07 μB. A real solute's may fluctuate or be screened, which this calculation can't show, and its size and heat depend on it. The cell has a net moment of 2.55 μB, along the solute's.", "On Mg2 the Nb would change the volume by −7.4 Å³, has a moment of 2.22 μB, and has 4 La at 3.24 Å, 4 Ca at 3.51 Å and 6 Mg at 3.69 to 4.24 Å. On Ca it would change the volume by −31.1 Å³, has a moment of 2.19 μB, and has 8 Mg at 3.15 Å, 4 Ca at 3.98 Å and 2 La at 4.07 to 4.10 Å. On La it would change the volume by −28.2 Å³, has a moment of 1.93 μB, and has 8 Mg at 3.14 to 3.17 Å, 5 La at 3.74 to 3.98 Å and 1 Ca at 4.29 Å.", "No site between the atoms was calculated. Each cell was relaxed again after the Nb had been pushed 0.3 Å off its place, so that no symmetry could hold it. That lowered the cell's energy by 0.04 eV for the lone Nb on Ca, and the results above are for that form. A lower form may still have been missed. Zero-point motion and the entropy of vibrations are left out."]}, "run_times": {"this_property": ["Choice of a supercell: 2 s on 16 vCPUs (Intel Xeon).", "r²SCAN single point, 3 runs (6 atoms, 1,000 k-points): 19 to 25 s each on 4 vCPUs (Intel Xeon), summing to 69 s.", "r²SCAN single point, 11 runs (48 atoms): from 50 s (3×3×3 k-mesh, spin-polarised) to 18 min (5×5×5 k-mesh, spin-polarised) on 16 vCPUs, summing to 52 min.", "r²SCAN relaxation in a fixed cell, 17 runs (48 atoms, 3×3×3 k-mesh): from 21 s (4 steps) to 20 min (spin-polarised, 6 steps) on 16 vCPUs, summing to 73 min.", "Together these used 34 vCPU-hours.", "Its runs, timed or not, include those on the perfect crystal, but not any shared ones behind its elements' energies and its competing phases."]}}